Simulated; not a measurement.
{"formula": "FeS2", "space_group": "Pa-3", "property": "Seebeck coefficient against doping and temperature", "of": {"carriers": "holes"}, "method": {"name": "Boltzmann equation at a constant relaxation time, on r²SCAN's bands with spin–orbit coupling", "program": "The DFT code and BoltzTraP2 26.3.1", "known_error": "In our tests on 18 doped crystals with gaps under 1 eV in r²SCAN, it missed 76 measured coefficients by 24 μV/K in the median, and nine in ten by under 100."}, "notes": ["BoltzTraP2 interpolated the bands from 79 k-points that symmetry leaves distinct, and misses further points near the edges by about 3 meV.", "Each mass is that of one parabolic band with as many holes and the same conductivity or Seebeck coefficient. Those are of the holes alone, and count the undoped crystal's own among them.", "While one sign of carrier conducts, the coefficient depends on how the relaxation time changes with energy, and not on its length. The second set of values has scattering in proportion to the density of states, which in doped crystals missed measurements by more, nearly always falling short, and sometimes had the wrong sign.", "Doping only moves the Fermi level in the static crystal's bands, which is crude at 10²¹ per cm³. Phonon drag and polarons are left out, and whether the crystal can be so doped or so heated isn't calculated.", "The remaining notes are on the crystal's structure and ground state.", "A real form can lie above another if it is made at high pressure or temperature. DFT can also misrank two forms, as r²SCAN puts rutile above anatase, and hcp Co above bcc."], "caution": "Some of these results are doubtful; see the notes after them.", "structure": {"cell": {"a": 5.403}, "sites": [["Fe", "4a", 0, 0, 0], ["S", "8c", 0.385, 0.385, 0.385]], "relaxed_in": "r²SCAN", "starting_structure": "a measured one from the Crystallography Open Database"}, "values": {"net_doping_per_cm3": [1e+18, 1e+19, 1e+20, 1e+21], "seebeck_coefficient_microvolt_per_K": {"300 K": [897, 698, 500, 305], "600 K": [785, 749, 553, 354], "900 K": [-403, 90, 556, 371]}, "seebeck_coefficient_with_scattering_by_density_of_states_microvolt_per_K": {"300 K": [852, 654, 457, 270], "600 K": [-825, 373, 540, 347], "900 K": [-430, -541, -326, 345]}, "conductivity_over_relaxation_time_1e18_per_ohm_m_s": {"300 K": [0.0027, 0.027, 0.27, 2.6], "600 K": [0.0027, 0.024, 0.24, 2.4], "900 K": [0.092, 0.045, 0.22, 2.2]}, "undoped_seebeck_coefficient_microvolt_per_K": {"600 K": -637, "900 K": -415}, "undoped_seebeck_coefficient_with_scattering_by_density_of_states_microvolt_per_K": {"600 K": -660, "900 K": -411}, "undoped_conductivity_over_relaxation_time_1e18_per_ohm_m_s": {"600 K": 0.0038, "900 K": 0.11}, "undoped_carriers_of_each_sign_per_cm3": {"600 K": 6.4e+16, "900 K": 2.1e+18}, "fermi_level_below_the_valence_band_top_eV": {"300 K": [-0.21, -0.15, -0.09, -0.03], "600 K": [-0.47, -0.35, -0.23, -0.11], "900 K": [-0.66, -0.55, -0.38, -0.2]}, "conductivity_mass_in_electron_masses": {"300 K": [11, 11, 11, 11], "600 K": [12, 12, 12, 12], "900 K": [13, 13, 13, 13]}, "seebeck_mass_in_electron_masses": {"300 K": [23, 23, 23, 23], "600 K": [17, 17, 17, 17], "900 K": [13, 13, 13, 13]}, "highest_power_factor_over_relaxation_time_1e10_W_per_m_K2_s": {"300 K": 24, "600 K": 31, "900 K": 30}, "doping_at_that_power_factor_per_cm3": {"300 K": 1e+21, "600 K": 1e+21, "900 K": 1e+21}, "seebeck_coefficient_at_that_power_factor_microvolt_per_K": {"300 K": 305, "600 K": 354, "900 K": 371}, "gap_of_these_bands_eV": 0.91}, "ground_state": {"method": "r²SCAN", "program": "dft", "energy_above_hull_meV_per_atom": 11, "magnetic_order": "none"}, "notes_on_the_results": {"notes": ["The undoped crystal's own electrons and holes change the coefficient by 10 μV/K or more up to 10¹⁸ per cm³ at 600 K and up to 10²⁰ at 900 K, and the second set's often at heavier doping and lower temperature too. Those values, of which some even have their sign reversed, hang on the gap, and on giving electrons and holes the same relaxation time. r²SCAN usually makes a gap too narrow.", "The holes are so heavy that they may hop rather than move in bands, which the calculation assumes.", "The bands have a gap of 0.91 eV, against a gap of 0.91 eV without spin–orbit coupling.", "Within 0.3 eV of their top, the valence bands have maxima at X (3 valleys, shared by 2 bands), at a point near k = (0.5, 0.35, 0) (6 valleys, 0.05 eV lower), at a point near k = (0.42, 0, 0) (6 valleys, 0.07 eV lower), at M (3 valleys, 0.12 eV lower) and further off at other points. Here k is in the reciprocal axes of the conventional cell. Valleys with a barrier of under 15 meV between them count as one.", "The undoped values hang on the gap, and the coefficient above all on the assumption that electrons and holes have the same relaxation time. At 600 K they hold only for a perfect crystal, since a real one's defects can outnumber so few carriers. At 600 K the coefficient can be tens of μV/K off, since the sums count no state over 18 kT from the Fermi level. At 300 K the gap is too wide for the sums to give them.", "The highest power factor is sought among the dopings of 10¹⁷ to 10²¹ per cm³ that give the coefficient the carriers' own sign, and leave the Fermi level within 0.5 eV of the gap. At 300, 600 and 900 K it is still rising at one of those limits.", "The remaining notes are on the crystal's structure and ground state.", "The crystal lies 11 meV per atom above another structure of this formula, a measured one (COD 9013067) in space group Pnnm.", "At its size, the gap in r²SCAN is typically 20 to 40% too narrow, by our tests, and can be under half the real one."]}, "run_times": {"this_property": ["r²SCAN+SOC single point with band energies, 3 runs (12 atoms, 108 k-points): from 7 s (bands at 17 k-points) to 15 s (bands at 72 k-points) on 16 vCPUs (AMD EPYC), summing to 30 s.", "BoltzTraP2, band interpolation and Boltzmann transport (12 atoms, 16 bands, 79 irreducible k-points): 10 s on 4 vCPUs (AMD EPYC).", "BoltzTraP2, band interpolation and search for valleys (12 atoms, 16 bands, 79 irreducible k-points): 4 s on 4 vCPUs (AMD EPYC).", "Together these used 8.9 vCPU-minutes."]}}